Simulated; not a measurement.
{"material": "amorphous SiO₂/largely crystalline HfO₂ with an oxide layer of 50% C and 50% Ta", "family": "dipole layers between amorphous silica and largely crystalline hafnia", "design": {"dopant": "Ta", "codopant": "C", "share": 50}, "added_cations_1e14_per_cm2": {"C": 3.63, "Ta": 3.63}, "method": "Learned potentials made this structure. NEP89 quenched the two films, and PET-MAD relaxed them, and then, with every mass set to 25 u, melted the middle of the stack at 5000 K, held it at 3200 K for 4.5 ps, cooled it to 1400 K in 9 ps and then to 100 K, and relaxed it. r²SCAN at 500 eV (PAW, Γ point, dipole correction) then relaxed it for up to 12 steps, towards 0.12 eV/Å. Atoms tagged 0 stayed where the potentials put them, and those tagged 2 moved as one body. The undoped stacks' and crystalline oxides' values were calculated beforehand in the DFT code, with the same PAW files. A threshold shift is the vacuum step of a blank, which is the same stack with a layer of HfO₂, less this stack's. In trials with C alone, no chain of bonds joined the silica to the hafnia in 12 of 16 cells. The shift of such a cell is that of two separate faces with the oxide between them, and not of a bonded gate stack. About half of the carbon was free CO₂.", "check_against_measurements": "This method missed its check: for six elements, differences between mean shifts were 0.32 V off, where 0.25 was allowed and predicting no change gives 0.44. That supports a large change's direction, and not its size. The other quantities are unchecked.", "limits": "There is no silicon channel, gate metal or fixed charge, and the layer was put at the interface by hand. The potentials have no explicit long-range electrostatics. PET-MAD's energies favour large dipoles more than r²SCAN's do, so it probably exaggerates differences between layers. The slab's free faces can set its gap. The melt's height is fixed by an assumed volume for each oxide, which the added thickness mostly repeats.", "note": "This is one small glass. Its step scatters from glass to glass by 0.6 to 1.2 V, depending on the layer, so only the mean of many is a prediction. A state's shares are as the DFT code divides it among the atoms, and another division would give other shares.", "zero_of_the_shifts": "The blank only adds HfO₂ to HfO₂, which should shift nothing, yet its vacuum step lies 0.26 ± 0.05 V from that of the stack with no layer, for an unknown cause. So the zero of these shifts is unsure by about that much, and those from the blank were mostly more negative than the measured ones.", "threshold_shift_of_all_cells_V": {"mean": -0.28, "standard_error": 0.088, "cells": 122, "mean_from_the_stack_with_no_layer": -0.017}, "r2SCAN": {"vacuum_step_hafnia_less_silica_eV": -1.232, "slab_gap_eV": 4.076, "highest_filled_state_shares": {"O": 0.94, "Si": 0.0, "Hf": 0.02, "C": 0.0, "Ta": 0.04}, "lowest_empty_state_shares": {"O": 0.36, "Si": 0.0, "Hf": 0.11, "C": 0.0, "Ta": 0.53}, "threshold_shift_V": -0.767, "largest_force_left_eV_per_angstrom": 0.628, "dopants": {"C": {"effective_coordination_number": 2.22, "oxygen_bond_angstrom": 1.191, "share_of_its_oxygens_on_Si": 0.11, "share_of_its_oxygens_on_Hf": 0.33}, "Ta": {"effective_coordination_number": 5.32, "oxygen_bond_angstrom": 1.968, "share_of_its_oxygens_on_Si": 0.05, "share_of_its_oxygens_on_Hf": 0.9}}, "Si_O_Si_bridges": 47, "oxygens_on_one_Si": 2, "O_O_bonds": 0}, "HSE06_on_that_structure": {"vacuum_step_hafnia_less_silica_eV": -1.304, "slab_gap_eV": 5.174}, "structure_from_the_learned_potentials": {"cell_angstrom": [10.5, 10.5, 30.0], "elements": "O O O O Si O O Si O O O Si O O Si O O Si O O O O O O O O O O Si O Si O Si O O Si O Si O O O O Si O Si O O Si O O Si Si Si O O Si O O O O O Si Si O Si Si O Si Si Si O O O O O O O O O O O Hf Hf O Hf Hf O O O O O O O O O O O O O Hf O Hf O Hf O O O Hf O O O O Hf O O O O O Hf O Hf O Hf Hf Hf Hf Hf Hf Hf Hf O O O Hf Hf O O Hf O O O Hf O Hf C O Ta O O C O O O O O O O C O Ta O C O O Ta O Ta O O O", "tags": "10111101010011110011001101001001100010001001010101010111000000010100100111211111222121211122212122222212121112221111221211211111212212222222111211111111111111111111111111", "positions_angstrom": [[1.209, 1.864, 9.929], [8.316, 8.392, 5.391], [4.224, 3.982, 11.643], [0.857, 0.142, 11.925], [1.196, 1.694, 11.558], [8.712, 4.573, 12.374], [6.318, 6.711, 5.212], [4.117, 2.368, 11.53], [1.421, 1.264, 5.466], [6.519, 0.525, 10.237], [6.534, 1.057, 5.891], [5.37, 5.598, 5.904], [4.534, 9.37, 10.257], [4.42, 5.052, 9.41], [8.976, 7.607, 10.756], [0.055, 2.7, 12.09], [9.181, 1.003, 5.532], [1.27, 0.757, 8.763], [7.14, 0.112, 12.904], [8.007, 2.199, 11.535], [0.269, 9.429, 5.667], [5.67, 9.144, 5.699], [8.086, 7.133, 12.026], [3.267, 7.412, 9.091], [2.613, 5.385, 7.507], [6.495, 5.215, 11.1], [7.86, 4.992, 8.068], [8.038, 2.604, 7.249], [4.884, 5.278, 10.931], [3.978, 0.631, 5.667], [2.709, 4.539, 6.123], [9.273, 6.291, 9.877], [3.68, 8.024, 10.545], [3.137, 3.019, 6.42], [5.168, 0.045, 7.964], [8.206, 8.943, 8.291], [1.199, 9.801, 9.49], [0.126, 0.5, 6.05], [1.202, 4.577, 5.531], [2.591, 0.856, 7.836], [2.669, 2.005, 12.16], [9.595, 8.329, 7.713], [6.825, 8.054, 5.974], [4.406, 6.795, 11.354], [2.78, 1.459, 6.335], [4.202, 1.571, 10.081], [8.992, 4.563, 5.729], [7.511, 5.646, 12.292], [10.44, 6.802, 5.738], [5.436, 1.801, 12.346], [10.389, 5.257, 6.212], [1.049, 9.297, 11.028], [3.793, 6.082, 8.348], [10.329, 8.294, 11.284], [9.394, 3.71, 9.929], [6.838, 1.123, 11.705], [3.939, 5.173, 5.235], [8.042, 10.459, 7.726], [7.034, 8.044, 7.603], [0.086, 0.824, 7.662], [4.993, 6.322, 7.305], [9.786, 8.22, 6.097], [7.77, 4.099, 6.719], [8.189, 8.738, 9.884], [9.235, 4.966, 8.938], [5.06, 0.248, 9.572], [6.305, 4.276, 6.06], [5.329, 0.082, 6.342], [9.175, 3.297, 11.485], [7.97, 1.132, 6.614], [10.423, 5.112, 7.846], [2.393, 8.479, 11.415], [4.59, 3.465, 21.07], [9.871, 3.473, 20.991], [5.736, 7.014, 24.733], [1.897, 6.938, 20.696], [9.933, 5.278, 19.108], [4.681, 10.453, 21.086], [7.143, 0.232, 17.79], [4.945, 8.586, 19.137], [8.498, 1.762, 22.971], [1.778, 8.759, 24.36], [4.364, 0.011, 23.26], [4.556, 10.411, 17.529], [9.612, 3.513, 23.26], [6.151, 5.469, 20.779], [5.776, 5.257, 22.777], [6.945, 3.515, 17.702], [7.413, 5.373, 15.666], [6.303, 7.294, 17.14], [8.177, 7.009, 24.786], [2.926, 0.01, 24.784], [3.249, 5.261, 22.972], [2.563, 1.811, 19.085], [0.485, 7.012, 24.732], [2.438, 5.122, 19.179], [5.736, 3.51, 24.735], [0.528, 8.759, 22.775], [2.926, 3.51, 24.788], [1.777, 5.26, 24.36], [8.177, 0.01, 24.784], [7.03, 8.759, 24.361], [7.236, 10.452, 20.89], [1.778, 1.758, 24.36], [1.923, 3.428, 20.802], [0.526, 5.261, 22.774], [9.896, 0.015, 21.134], [0.9, 8.759, 20.632], [7.323, 7.103, 21.015], [3.249, 1.762, 22.971], [8.5, 8.76, 22.971], [8.497, 5.261, 22.97], [5.736, 5.366, 17.369], [9.417, 9.654, 15.333], [4.635, 7.043, 21.102], [7.397, 5.582, 19.007], [8.177, 3.512, 24.787], [5.776, 1.752, 22.778], [3.563, 0.002, 19.373], [0.526, 1.751, 22.776], [6.274, 1.794, 20.773], [10.03, 8.771, 19.166], [7.029, 1.758, 24.362], [8.803, 7.085, 19.449], [6.156, 8.766, 20.75], [0.814, 5.143, 20.616], [0.782, 1.701, 20.544], [5.727, 1.928, 17.184], [4.363, 3.512, 23.264], [8.431, 3.761, 19.262], [2.926, 7.01, 24.785], [5.777, 8.758, 22.777], [1.945, 0.01, 20.77], [9.614, 0.011, 23.258], [7.029, 5.26, 24.362], [3.249, 8.76, 22.97], [0.486, 3.512, 24.73], [4.364, 7.012, 23.261], [5.736, 0.011, 24.733], [0.485, 0.011, 24.732], [5.073, 1.748, 19.207], [8.73, 0.036, 19.353], [4.876, 5.31, 19.29], [9.614, 7.011, 23.258], [9.834, 0.219, 15.127], [9.266, 7.115, 17.087], [6.068, 9.139, 17.474], [4.732, 1.504, 15.381], [2.13, 9.613, 14.589], [6.441, 5.363, 14.89], [5.264, 5.117, 15.319], [7.163, 3.739, 20.866], [10.263, 1.272, 14.928], [7.494, 8.675, 19.025], [10.229, 1.37, 18.913], [9.924, 6.999, 21.122], [2.47, 8.71, 19.106], [3.133, 9.746, 14.049], [10.005, 6.545, 14.969], [3.445, 6.976, 19.278], [7.888, 1.87, 19.573], [9.618, 6.819, 16.016], [3.815, 6.641, 17.533], [6.541, 5.645, 13.597], [6.11, 0.551, 14.557], [6.129, 9.467, 15.545], [3.522, 3.482, 19.403], [7.228, 1.537, 15.554], [4.316, 3.527, 17.595], [4.149, 9.873, 13.483]]}, "structure_after_r2SCAN": {"cell_angstrom": [10.5, 10.5, 30.0], "elements": "O O O O Si O O Si O O O Si O O Si O O Si O O O O O O O O O O Si O Si O Si O O Si O Si O O O O Si O Si O O Si O O Si Si Si O O Si O O O O O Si Si O Si Si O Si Si Si O O O O O O O O O O O Hf Hf O Hf Hf O O O O O O O O O O O O O Hf O Hf O Hf O O O Hf O O O O Hf O O O O O Hf O Hf O Hf Hf Hf Hf Hf Hf Hf Hf O O O Hf Hf O O Hf O O O Hf O Hf C O Ta O O C O O O O O O O C O Ta O C O O Ta O Ta O O O", "tags": "10111101010011110011001101001001100010001001010101010111000000010100100111211111222121211122212122222212121112221111221211211111212212222222111211111111111111111111111111", "positions_angstrom": [[1.23, 1.857, 9.933], [8.316, 8.392, 5.391], [4.184, 3.986, 11.624], [0.869, 0.134, 11.93], [1.233, 1.678, 11.562], [8.741, 4.542, 12.343], [6.318, 6.711, 5.212], [4.151, 2.365, 11.501], [1.421, 1.264, 5.466], [6.532, 0.501, 10.24], [6.534, 1.057, 5.891], [5.37, 5.598, 5.904], [4.522, 9.376, 10.248], [4.446, 5.068, 9.409], [8.97, 7.595, 10.764], [0.102, 2.704, 12.082], [9.181, 1.003, 5.532], [1.27, 0.757, 8.763], [7.207, 0.002, 12.836], [8.075, 2.128, 11.555], [0.269, 9.429, 5.667], [5.67, 9.144, 5.699], [8.091, 7.107, 12.041], [3.264, 7.41, 9.089], [2.613, 5.385, 7.507], [6.48, 5.2, 11.166], [7.86, 4.992, 8.068], [8.038, 2.604, 7.249], [4.878, 5.281, 10.942], [3.978, 0.631, 5.667], [2.709, 4.539, 6.123], [9.274, 6.284, 9.88], [3.68, 8.028, 10.54], [3.137, 3.019, 6.42], [5.168, 0.045, 7.964], [8.206, 8.943, 8.291], [1.195, 9.801, 9.491], [0.126, 0.5, 6.05], [1.202, 4.577, 5.531], [2.591, 0.856, 7.836], [2.714, 1.966, 12.149], [9.595, 8.329, 7.713], [6.825, 8.054, 5.974], [4.408, 6.802, 11.353], [2.78, 1.459, 6.335], [4.21, 1.578, 10.044], [8.992, 4.563, 5.729], [7.537, 5.612, 12.33], [10.44, 6.802, 5.738], [5.487, 1.841, 12.268], [10.389, 5.257, 6.212], [1.05, 9.292, 11.03], [3.793, 6.082, 8.348], [10.323, 8.291, 11.282], [9.39, 3.691, 9.911], [6.851, 1.102, 11.715], [3.939, 5.173, 5.235], [8.042, 10.459, 7.726], [7.034, 8.044, 7.603], [0.086, 0.824, 7.662], [4.993, 6.322, 7.305], [9.786, 8.22, 6.097], [7.77, 4.099, 6.719], [8.184, 8.718, 9.882], [9.235, 4.966, 8.938], [5.073, 0.252, 9.571], [6.305, 4.276, 6.06], [5.329, 0.082, 6.342], [9.205, 3.262, 11.469], [7.97, 1.132, 6.614], [10.423, 5.112, 7.846], [2.393, 8.472, 11.414], [5.161, 2.749, 21.158], [10.427, 2.802, 21.102], [6.307, 6.331, 24.836], [2.477, 6.258, 20.838], [10.516, 4.617, 19.222], [5.265, 9.786, 21.182], [7.543, -0.43, 17.932], [5.503, 7.906, 19.281], [9.069, 1.079, 23.074], [2.349, 8.076, 24.463], [4.936, -0.672, 23.363], [4.977, 9.597, 17.581], [10.183, 2.83, 23.363], [6.744, 4.792, 20.883], [6.348, 4.574, 22.88], [7.534, 2.92, 17.725], [7.861, 4.848, 15.511], [6.864, 6.614, 17.259], [8.749, 6.326, 24.889], [3.497, -0.673, 24.887], [3.82, 4.578, 23.075], [3.105, 1.141, 19.199], [1.056, 6.329, 24.835], [3.0, 4.449, 19.31], [6.307, 2.827, 24.838], [1.099, 8.076, 22.878], [3.497, 2.827, 24.891], [2.349, 4.577, 24.463], [8.748, -0.673, 24.887], [7.601, 8.076, 24.464], [7.832, 9.789, 20.969], [2.35, 1.075, 24.463], [2.491, 2.76, 20.934], [1.098, 4.578, 22.876], [10.465, -0.649, 21.202], [1.459, 8.084, 20.743], [7.898, 6.442, 21.12], [3.82, 1.078, 23.074], [9.071, 8.076, 23.074], [9.069, 4.578, 23.073], [6.266, 4.726, 17.471], [10.118, 9.611, 16.877], [5.212, 6.35, 21.211], [7.98, 4.895, 19.132], [8.748, 2.829, 24.89], [6.347, 1.069, 22.881], [4.108, -0.685, 19.472], [1.097, 1.068, 22.879], [6.822, 1.104, 20.864], [10.596, 8.085, 19.28], [7.6, 1.075, 24.465], [9.361, 6.414, 19.561], [6.74, 8.109, 20.851], [1.381, 4.48, 20.732], [1.36, 1.038, 20.666], [6.388, 1.326, 17.34], [4.934, 2.828, 23.367], [9.034, 3.077, 19.391], [3.497, 6.327, 24.888], [6.348, 8.075, 22.88], [2.517, -0.665, 20.871], [10.186, -0.672, 23.362], [7.6, 4.577, 24.465], [3.82, 8.077, 23.073], [1.057, 2.829, 24.832], [4.935, 6.329, 23.364], [6.307, -0.672, 24.836], [1.056, -0.672, 24.835], [5.614, 1.028, 19.283], [9.297, -0.624, 19.416], [5.45, 4.623, 19.407], [10.186, 6.328, 23.361], [10.537, 0.1, 16.394], [9.762, 6.405, 17.162], [6.548, 8.464, 17.56], [5.383, 0.9, 15.555], [2.546, 9.427, 14.833], [6.785, 4.975, 14.909], [5.674, 4.609, 15.435], [7.731, 3.042, 20.97], [10.966, 1.05, 15.907], [8.055, 8.014, 19.097], [10.761, 0.823, 19.043], [10.498, 6.318, 21.226], [3.021, 8.017, 19.245], [3.542, 9.455, 14.255], [10.401, 6.435, 14.929], [4.015, 6.294, 19.435], [8.375, 1.202, 19.573], [10.065, 6.413, 16.032], [4.374, 5.978, 17.683], [6.675, 5.576, 13.709], [6.706, -0.063, 14.712], [6.742, 8.79, 15.613], [4.081, 2.804, 19.512], [7.908, 0.841, 15.692], [4.889, 2.862, 17.721], [4.543, 9.462, 13.649]]}, "run_times": ["melt and quench of 2 cells with the learned potential PET-MAD, 64 runs (170 atoms): 2,721 to 7,234 s each on 4 vCPUs (AMD EPYC, Intel Xeon).", "r²SCAN relaxation, 125 runs (170 atoms): 143 to 1,451 s each on 16 vCPUs (AMD EPYC, Intel Xeon).", "HSE06 single point, 4 runs (170 atoms): 526 to 774 s each on 16 vCPUs (AMD EPYC, Intel Xeon)."]}